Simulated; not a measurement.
{"series": "Core levels of the products of the adsorption of Ti(OMe)4 on Si(100)", "what_changes": "how the surface is ended", "about": "These values are gathered from the members' own records, and the series may have further members that aren't given here. A pair of members is compared in the methods that have both. The methods disagree on it if two put it in opposite orders, each by more than any stated margin, and it's otherwise too close to tell if one is within that margin. Signs are counted likewise. A percentage is null where the mean size is within the margin. Agreement between methods doesn't show that they're right.", "quantities": [{"quantity": "Ti 2p3/2 binding energy from the clean face's vacuum level, in eV", "methods_and_checks": ["Plane-wave PAW DFT in VASP 6.6.1, as the difference of total energies with and without a core hole, corrected on a surface for the hole's periodic images. Each functional takes the same structure, which r²SCAN+rVV10 in our DFT code relaxed, mostly from a learned potential's proposal. Each element's binding energies are tied to one measured line, so the functionals' agreement on their size shows little, and it's their changes between members that test them. The runs have a frozen core, and on our test molecules r²SCAN's 2p shifts of Al, Si, P and S were on average 6 to 7% larger than all-electron PySCF's, by up to 0.6 eV, and some metals' were off by as large a share or more. A small shift whose initial- and final-state parts nearly cancel can be off by a larger one. A member with unlike atoms of an element gives the sort that its note names. Unless the quantity names an element, that atom can be of another element from one member to the next, as the one that binds comes first. Outside metals each face has its own zero, its vacuum level, so a change of binding energy between faces includes that of their potentials, and spectra wouldn't show it as it stands. Members can differ in their site and coverage, and their own records have the known errors."], "members": [{"member": "Si(100)-(2×1), with one Cl on each dimer atom", "note": "2p3/2 of Ti in C4H12O4Ti, bonded to 4 O, and to Cl of the surface; its own record has a doubt; its sort is unchecked against measurements. Its energy was slow to settle, probably as electrons drifted into a level that the hole pulls down, so every functional's value may include some or all of that transfer. Its values, but for PBEsol's, are from a second start, which stops sooner, with less transfer of electrons, and where a transfer is real the first may be the better.", "HSE06": 462.9, "PBEsol": 462.33}, {"member": "Si(100)-(2×1), with one OH and one H on each dimer, and every OH on the same side of the row", "note": "2p3/2 of Ti in C4H12O4Ti, bonded to 4 O, and to O of the surface; its own record has a doubt; its sort is unchecked against measurements. Its energy was slow to settle, probably as electrons drifted into a level that the hole pulls down, so every functional's value may include some or all of that transfer.", "HSE06": 461.79, "PBEsol": 461.17}]}, {"quantity": "shift from free Ti(OMe)4's Ti bonded to 4 O, in eV", "methods_and_checks": ["Plane-wave PAW DFT in VASP 6.6.1, as the difference of total energies with and without a core hole, corrected on a surface for the hole's periodic images. Each functional takes the same structure, which r²SCAN+rVV10 in our DFT code relaxed, mostly from a learned potential's proposal. Each element's binding energies are tied to one measured line, so the functionals' agreement on their size shows little, and it's their changes between members that test them. The runs have a frozen core, and on our test molecules r²SCAN's 2p shifts of Al, Si, P and S were on average 6 to 7% larger than all-electron PySCF's, by up to 0.6 eV, and some metals' were off by as large a share or more. A small shift whose initial- and final-state parts nearly cancel can be off by a larger one. A member with unlike atoms of an element gives the sort that its note names. Unless the quantity names an element, that atom can be of another element from one member to the next, as the one that binds comes first. Outside metals each face has its own zero, its vacuum level, so a change of binding energy between faces includes that of their potentials, and spectra wouldn't show it as it stands. Members can differ in their site and coverage, and their own records have the known errors."], "members": [{"member": "Si(100)-(2×1), with one Cl on each dimer atom", "note": "2p3/2 of Ti in C4H12O4Ti, bonded to 4 O, and to Cl of the surface; counted from free Ti(OMe)4's Ti bonded to 4 O; its own record has a doubt; its sort is unchecked against measurements. Its energy was slow to settle, probably as electrons drifted into a level that the hole pulls down, so every functional's value may include some or all of that transfer. Its values, but for PBEsol's, are from a second start, which stops sooner, with less transfer of electrons, and where a transfer is real the first may be the better.", "HSE06": 0.07, "PBEsol": 0.01}, {"member": "Si(100)-(2×1), with one OH and one H on each dimer, and every OH on the same side of the row", "note": "2p3/2 of Ti in C4H12O4Ti, bonded to 4 O, and to O of the surface; counted from free Ti(OMe)4's Ti bonded to 4 O; its own record has a doubt; its sort is unchecked against measurements. Its energy was slow to settle, probably as electrons drifted into a level that the hole pulls down, so every functional's value may include some or all of that transfer.", "HSE06": -1.04, "PBEsol": -1.15}]}, {"quantity": "O 1s binding energy from the clean face's vacuum level, in eV", "methods_and_checks": ["Plane-wave PAW DFT in VASP 6.6.1, as the difference of total energies with and without a core hole, corrected on a surface for the hole's periodic images. Each functional takes the same structure, which r²SCAN+rVV10 in our DFT code relaxed, mostly from a learned potential's proposal. Each element's binding energies are tied to one measured line, so the functionals' agreement on their size shows little, and it's their changes between members that test them. The runs have a frozen core, and on our test molecules r²SCAN's 2p shifts of Al, Si, P and S were on average 6 to 7% larger than all-electron PySCF's, by up to 0.6 eV, and some metals' were off by as large a share or more. A small shift whose initial- and final-state parts nearly cancel can be off by a larger one. A member with unlike atoms of an element gives the sort that its note names. Unless the quantity names an element, that atom can be of another element from one member to the next, as the one that binds comes first. Outside metals each face has its own zero, its vacuum level, so a change of binding energy between faces includes that of their potentials, and spectra wouldn't show it as it stands. Members can differ in their site and coverage, and their own records have the known errors."], "members": [{"member": "Si(100)-(2×1), with one Cl on each dimer atom", "note": "1s of O in C4H12O4Ti, bonded to C and Ti, and to Si of the surface; its sort is unchecked against measurements", "r²SCAN": 537.81, "HSE06": 537.82, "PBEsol": 537.79}, {"member": "Si(100)-(2×1), with one OH and one H on each dimer, and every OH on the same side of the row", "note": "1s of O in C4H12O4Ti, bonded to C and Ti, and to Si of the surface; its sort is unchecked against measurements", "r²SCAN": 537.02, "HSE06": 537.04, "PBEsol": 537.04}], "agreement": {"all methods": {"on_each_member's_sign": {"agree": 2, "disagree": 0}, "on_each_pair's_order": {"agree": 1, "disagree": 0}}, "HSE06 against r²SCAN": {"on_each_member's_sign": {"agree": 2, "disagree": 0}, "on_each_pair's_order": {"agree": 1, "disagree": 0}, "mean_difference": 0.015, "mean_absolute_difference_as_percent_of_the_mean_size": 0.0, "mean_absolute_difference_in_changes_between_members_as_percent_of_their_mean_size": 1.3}, "PBEsol against r²SCAN": {"on_each_member's_sign": {"agree": 2, "disagree": 0}, "on_each_pair's_order": {"agree": 1, "disagree": 0}, "mean_difference": 0.0, "mean_absolute_difference_as_percent_of_the_mean_size": 0.0, "mean_absolute_difference_in_changes_between_members_as_percent_of_their_mean_size": 5.1}}}, {"quantity": "shift from free Ti(OMe)4's O bonded to C and Ti, in eV", "methods_and_checks": ["Plane-wave PAW DFT in VASP 6.6.1, as the difference of total energies with and without a core hole, corrected on a surface for the hole's periodic images. Each functional takes the same structure, which r²SCAN+rVV10 in our DFT code relaxed, mostly from a learned potential's proposal. Each element's binding energies are tied to one measured line, so the functionals' agreement on their size shows little, and it's their changes between members that test them. The runs have a frozen core, and on our test molecules r²SCAN's 2p shifts of Al, Si, P and S were on average 6 to 7% larger than all-electron PySCF's, by up to 0.6 eV, and some metals' were off by as large a share or more. A small shift whose initial- and final-state parts nearly cancel can be off by a larger one. A member with unlike atoms of an element gives the sort that its note names. Unless the quantity names an element, that atom can be of another element from one member to the next, as the one that binds comes first. Outside metals each face has its own zero, its vacuum level, so a change of binding energy between faces includes that of their potentials, and spectra wouldn't show it as it stands. Members can differ in their site and coverage, and their own records have the known errors."], "members": [{"member": "Si(100)-(2×1), with one Cl on each dimer atom", "note": "1s of O in C4H12O4Ti, bonded to C and Ti, and to Si of the surface; counted from free Ti(OMe)4's O bonded to C and Ti; its sort is unchecked against measurements", "r²SCAN": 0.91, "HSE06": 0.91, "PBEsol": 0.8}, {"member": "Si(100)-(2×1), with one OH and one H on each dimer, and every OH on the same side of the row", "note": "1s of O in C4H12O4Ti, bonded to C and Ti, and to Si of the surface; counted from free Ti(OMe)4's O bonded to C and Ti; its sort is unchecked against measurements", "r²SCAN": 0.13, "HSE06": 0.12, "PBEsol": 0.04}], "agreement": {"all methods": {"on_each_member's_sign": {"agree": 1, "disagree": 0, "too_close_to_tell": 1}, "on_each_pair's_order": {"agree": 1, "disagree": 0}}, "HSE06 against r²SCAN": {"on_each_member's_sign": {"agree": 2, "disagree": 0}, "on_each_pair's_order": {"agree": 1, "disagree": 0}, "mean_difference": -0.005, "mean_absolute_difference_as_percent_of_the_mean_size": 1.0, "mean_absolute_difference_in_changes_between_members_as_percent_of_their_mean_size": 1.3}, "PBEsol against r²SCAN": {"on_each_member's_sign": {"agree": 1, "disagree": 0, "too_close_to_tell": 1}, "on_each_pair's_order": {"agree": 1, "disagree": 0}, "mean_absolute_difference_as_percent_of_the_mean_size": 19.2, "mean_absolute_difference_in_changes_between_members_as_percent_of_their_mean_size": 2.6}}}, {"quantity": "C 1s binding energy from the clean face's vacuum level, in eV", "methods_and_checks": ["Plane-wave PAW DFT in VASP 6.6.1, as the difference of total energies with and without a core hole, corrected on a surface for the hole's periodic images. Each functional takes the same structure, which r²SCAN+rVV10 in our DFT code relaxed, mostly from a learned potential's proposal. Each element's binding energies are tied to one measured line, so the functionals' agreement on their size shows little, and it's their changes between members that test them. The runs have a frozen core, and on our test molecules r²SCAN's 2p shifts of Al, Si, P and S were on average 6 to 7% larger than all-electron PySCF's, by up to 0.6 eV, and some metals' were off by as large a share or more. A small shift whose initial- and final-state parts nearly cancel can be off by a larger one. A member with unlike atoms of an element gives the sort that its note names. Unless the quantity names an element, that atom can be of another element from one member to the next, as the one that binds comes first. Outside metals each face has its own zero, its vacuum level, so a change of binding energy between faces includes that of their potentials, and spectra wouldn't show it as it stands. Members can differ in their site and coverage, and their own records have the known errors."], "members": [{"member": "Si(100)-(2×1), with one Cl on each dimer atom", "note": "1s of C in C4H12O4Ti, bonded to 3 H and O; its sort is unchecked against measurements", "r²SCAN": 291.86, "HSE06": 291.87, "PBEsol": 291.76}, {"member": "Si(100)-(2×1), with one OH and one H on each dimer, and every OH on the same side of the row", "note": "1s of C in C4H12O4Ti, bonded to 3 H and O; the mean of 1 at 290.66 and 3 at 291.33 in r²SCAN; its sort is unchecked against measurements", "r²SCAN": 291.16, "HSE06": 291.17, "PBEsol": 291.1}], "agreement": {"all methods": {"on_each_member's_sign": {"agree": 2, "disagree": 0}, "on_each_pair's_order": {"agree": 1, "disagree": 0}}, "HSE06 against r²SCAN": {"on_each_member's_sign": {"agree": 2, "disagree": 0}, "on_each_pair's_order": {"agree": 1, "disagree": 0}, "mean_difference": 0.01, "mean_absolute_difference_as_percent_of_the_mean_size": 0.0, "mean_absolute_difference_in_changes_between_members_as_percent_of_their_mean_size": 0.0}, "PBEsol against r²SCAN": {"on_each_member's_sign": {"agree": 2, "disagree": 0}, "on_each_pair's_order": {"agree": 1, "disagree": 0}, "mean_difference": -0.08, "mean_absolute_difference_as_percent_of_the_mean_size": 0.0, "mean_absolute_difference_in_changes_between_members_as_percent_of_their_mean_size": 5.7}}}, {"quantity": "shift from free Ti(OMe)4's C bonded to 3 H and O, in eV", "methods_and_checks": ["Plane-wave PAW DFT in VASP 6.6.1, as the difference of total energies with and without a core hole, corrected on a surface for the hole's periodic images. Each functional takes the same structure, which r²SCAN+rVV10 in our DFT code relaxed, mostly from a learned potential's proposal. Each element's binding energies are tied to one measured line, so the functionals' agreement on their size shows little, and it's their changes between members that test them. The runs have a frozen core, and on our test molecules r²SCAN's 2p shifts of Al, Si, P and S were on average 6 to 7% larger than all-electron PySCF's, by up to 0.6 eV, and some metals' were off by as large a share or more. A small shift whose initial- and final-state parts nearly cancel can be off by a larger one. A member with unlike atoms of an element gives the sort that its note names. Unless the quantity names an element, that atom can be of another element from one member to the next, as the one that binds comes first. Outside metals each face has its own zero, its vacuum level, so a change of binding energy between faces includes that of their potentials, and spectra wouldn't show it as it stands. Members can differ in their site and coverage, and their own records have the known errors."], "members": [{"member": "Si(100)-(2×1), with one Cl on each dimer atom", "note": "1s of C in C4H12O4Ti, bonded to 3 H and O; counted from free Ti(OMe)4's C bonded to 3 H and O; its sort is unchecked against measurements", "r²SCAN": -0.09, "HSE06": -0.12, "PBEsol": -0.14}, {"member": "Si(100)-(2×1), with one OH and one H on each dimer, and every OH on the same side of the row", "note": "1s of C in C4H12O4Ti, bonded to 3 H and O; the mean of 1 at -1.29 and 3 at -0.62 in r²SCAN; counted from free Ti(OMe)4's C bonded to 3 H and O; its sort is unchecked against measurements", "r²SCAN": -0.79, "HSE06": -0.82, "PBEsol": -0.79}], "agreement": {"all methods": {"on_each_member's_sign": {"agree": 1, "disagree": 0, "too_close_to_tell": 1}, "on_each_pair's_order": {"agree": 1, "disagree": 0}}, "HSE06 against r²SCAN": {"on_each_member's_sign": {"agree": 1, "disagree": 0, "too_close_to_tell": 1}, "on_each_pair's_order": {"agree": 1, "disagree": 0}, "mean_difference": -0.03, "mean_absolute_difference_as_percent_of_the_mean_size": 6.8, "mean_absolute_difference_in_changes_between_members_as_percent_of_their_mean_size": 0.0}, "PBEsol against r²SCAN": {"on_each_member's_sign": {"agree": 1, "disagree": 0, "too_close_to_tell": 1}, "on_each_pair's_order": {"agree": 1, "disagree": 0}, "mean_difference": -0.025, "mean_absolute_difference_as_percent_of_the_mean_size": 5.7, "mean_absolute_difference_in_changes_between_members_as_percent_of_their_mean_size": 7.1}}}, {"quantity": "shift from the substrate's own line, of a surface atom that the species has changed, in eV", "methods_and_checks": ["Plane-wave PAW DFT in VASP 6.6.1, as the difference of total energies with and without a core hole, corrected on a surface for the hole's periodic images. Each functional takes the same structure, which r²SCAN+rVV10 in our DFT code relaxed, mostly from a learned potential's proposal. Each element's binding energies are tied to one measured line, so the functionals' agreement on their size shows little, and it's their changes between members that test them. The runs have a frozen core, and on our test molecules r²SCAN's 2p shifts of Al, Si, P and S were on average 6 to 7% larger than all-electron PySCF's, by up to 0.6 eV, and some metals' were off by as large a share or more. A small shift whose initial- and final-state parts nearly cancel can be off by a larger one. A member with unlike atoms of an element gives the sort that its note names. Unless the quantity names an element, that atom can be of another element from one member to the next, as the one that binds comes first. Outside metals each face has its own zero, its vacuum level, so a change of binding energy between faces includes that of their potentials, and spectra wouldn't show it as it stands. Members can differ in their site and coverage, and their own records have the known errors."], "members": [{"member": "Si(100)-(2×1), with one Cl on each dimer atom", "note": "2p3/2 of surface Si bonded to 3 Si, and to O of the species; its sort is unchecked against measurements", "r²SCAN": 1.01, "HSE06": 1.03, "PBEsol": 0.9}, {"member": "Si(100)-(2×1), with one OH and one H on each dimer, and every OH on the same side of the row", "note": "2p3/2 of surface Si bonded to 3 Si, and to O of the species; its sort is unchecked against measurements", "r²SCAN": 1.09, "HSE06": 1.11, "PBEsol": 0.98}], "agreement": {"all methods": {"on_each_member's_sign": {"agree": 2, "disagree": 0}, "on_each_pair's_order": {"agree": 0, "disagree": 0, "too_close_to_tell": 1}}, "HSE06 against r²SCAN": {"on_each_member's_sign": {"agree": 2, "disagree": 0}, "on_each_pair's_order": {"agree": 0, "disagree": 0, "too_close_to_tell": 1}, "mean_difference": 0.02, "mean_absolute_difference_as_percent_of_the_mean_size": 1.9, "mean_absolute_difference_in_changes_between_members_as_percent_of_their_mean_size": null}, "PBEsol against r²SCAN": {"on_each_member's_sign": {"agree": 2, "disagree": 0}, "on_each_pair's_order": {"agree": 0, "disagree": 0, "too_close_to_tell": 1}, "mean_difference": -0.11, "mean_absolute_difference_as_percent_of_the_mean_size": 10.5, "mean_absolute_difference_in_changes_between_members_as_percent_of_their_mean_size": null}}}]}